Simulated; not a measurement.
{"formula": "Sc3Co2Si7", "space_group": "Cmmm", "property": "optical response and colour of a metal", "method": {"name": "r²SCAN", "program": "dft", "known_error": "In our tests on 21 metals, its reflectance near 633 nm missed the measured one by 4 percentage points in the median, but by 19 to 28 in copper, TiN and AuAl₂, and in an earlier test by 38 in VN."}, "notes": ["The spectrum is that of independent particles, without local fields or spin–orbit coupling. The free electrons' damping isn't calculated, but taken as 0.1 eV. The transitions between bands are smeared by 0.1 eV, and their lifetimes, which would smooth peaks and dips, are left out.", "A reflectance is a flat surface's at normal incidence, and the colour is that of its mirror reflection in daylight. They and ε are means over polarisations. The film is free-standing and has that mean ε, and the sunlight is AM1.5G. The sphere is far smaller than the wavelength, and a value for a range is a mean over photon energy.", "The lowest plasmon is taken as the first energy at which ε₁ rises through zero with an ε₂ under 2, or under 5 if that zero is sharp. The strongest peak of energy loss can lie far higher. Over 8 eV ε₁ often grazes zero, so the plasmon can be many eV wide, and another zero could have counted. Its energy hasn't been tested against measurement.", "The remaining notes are on the crystal's structure and ground state.", "r²SCAN puts the magnetic metals Cr, Fe and Co too low in energy beside many of their compounds, so one that has been made can seem unstable, most of all where that element is among its competing phases."], "values": {"unscreened_plasma_energy_of_free_electrons_eV": 4.07, "least_unscreened_plasma_energy_over_polarisations_eV": 2.79, "polarisation_of_plasmon_and_onset": "along a", "lowest_plasmon_eV": 18.11, "interband_onset_eV": null, "reflectance_percent": {"450 nm": 51, "550 nm": 53, "633 nm": 57, "650 nm": 56}, "permittivity_at_633_nm": {"ε1": 1.6, "ε2": 27}, "interband_ε2": {"0.5 eV": 60, "0.75 eV": 38, "1 eV": 28, "1.25 eV": 23, "1.5 eV": 26, "2 eV": 25, "3 eV": 17, "5 eV": 11}, "colour_CIELAB": {"L*": 78, "a*": 2, "b*": 2, "C*": 3}, "sunlight_absorbed_by_an_opaque_piece_percent": 42, "daylight_through_a_10_nm_film_percent": 21, "width_of_hyperbolic_range_eV": 0.0, "absorption_of_a_small_sphere_in_water_um2_per_um3": {"400 to 700 nm": 13, "700 to 1350 nm": 5.1}, "mean_interband_ε2_from_800_to_2500_nm": 33}, "structure": {"cell": {"a": 3.878, "b": 23.675, "c": 3.876}, "sites": [["Sc", "2a", 0, 0, 0], ["Sc", "4j", 0, 0.3162, 0.5], ["Co", "4i", 0, 0.1289, 0], ["Si", "2c", 0.5, 0, 0.5], ["Si", "4i", 0, 0.2214, 0], ["Si", "4i", 0, 0.4128, 0], ["Si", "4j", 0, 0.087, 0.5]], "relaxed_in": "r²SCAN", "starting_structure": "a guess, made by putting other elements into a known structure and scaling its cell"}, "ground_state": {"method": "r²SCAN", "program": "dft", "energy_above_hull_meV_per_atom": 55, "magnetic_order": "none"}, "notes_on_the_results": {"notes": ["The free electrons' plasma energy is 4.07 eV (4.7 along a, 2.8 along b and 4.5 along c). The plasmon is given for light polarised along a, where the crystal conducts best. That polarisation's ε₁ first rises through zero at 1.86 eV, but with an ε₂ of 21 that is too damped to count as a plasmon. The lowest zero that is sharp, or has little loss, is the plasmon at 18.11 eV.", "For light polarised along a, the ε₂ of the transitions between bands is already over 1 at 0.3 eV, the lowest energy that is looked at, so no onset is given. A clear window, in which it stays under 1 just above the plasmon, is looked for only where the plasmon lies under 5 eV.", "At 633 nm, depending on the polarisation, it reflects 55% along a, 61% along b and 55% along c, a contrast of 6 points.", "The absorption of a small sphere of it in water has no strong, clear peak between 0.5 and 5 eV, but rises to 47 μm² per μm³ by 5 eV. The sphere's plasmon needs ε₁ near −3.5 and a small ε₂.", "From 2.43 eV to 3.83 eV, ε₁ is negative for one polarisation and positive for another, and that is the widest of several such stretches. But to count as hyperbolic it has to be larger in size than ε₂ in both, and no such range is 0.05 eV wide. Within that stretch it comes nearest at 2.68 eV, where ε is 1.3 + 16i along a, 0.00 + 20i along b and −1.5 + 18i along c."]}, "run_times": {"this_property": ["r²SCAN single point with independent-particle optics (12 atoms, 324 k-points, 129 bands, k·p interpolation between the k-points): 1.8 min on 4 vCPUs (AMD EPYC)."]}}